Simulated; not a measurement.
{"formula": "Rb3YU2S6", "space_group": "C2/m", "property": "relaxed structure and formation energy", "method": {"name": "r²SCAN+rVV10", "program": "dft", "known_error": "On compounds of Pa to Cm in our tests, with or without rVV10, it missed over 50 measured formation enthalpies by 0.07 to 0.08 eV per atom and 147 volumes by 2.2% on average. Its competing phases and elements may have used any of our builds. Put on one zero, their energies agreed within 0.13 meV per atom in nine of ten, but about one magnetic run in fifty ended in another state."}, "notes": ["A learned potential took the relaxation's first steps, and DFT finished it. No distortion of lower symmetry was looked for, except any that an order of spins or orbitals brings, so the crystal may be unstable against one.", "The hull is built from a list of measured and predicted phases of these elements, in the same method. Most of those were relaxed by a learned potential and then loosely by DFT, which in a few left the potential's cell as it was.", "In our tests the cohesive energies of 22 transition metals missed by 0.4 eV per atom on average, and a compound carries its elements' errors in proportion.", "In our tests the cohesive energies of Th to Cm missed by up to 1 eV per atom.", "A label such as Rb1 counts that element's sites, in the structure's order.", "The formation energy is relative to bcc Rb, hcp Y (ferromagnetic in r²SCAN+rVV10, unlike the real metal; the moments lower that metal by about 40 meV per Y atom), α-U and orthorhombic S₈.", "Our list of phases has no other structure of this formula, so none was compared.", "A partly filled 5f shell has several states in r²SCAN, and a calculation can end in one that is up to 0.1 eV per atom above the lowest, with another gap and another ranking of the magnetic orders.", "The moments on uranium are the spins alone, without the orbital moment, which opposes the spin and is usually as large or larger. The real moments on uranium, and their order, may be quite different, or they may vanish.", "Uranium has no stable isotope, so this crystal is radioactive.", "r²SCAN+rVV10 can give a metal moments that are too large, or that the real one lacks, and can choose the wrong order."], "caution": "Some of these results are doubtful; see the notes after them.", "structure": {"cell": {"a": 7.144, "b": 12.386, "c": 7.98, "beta": 107.43}, "sites": [["Rb", "2a", 0, 0, 0], ["Rb", "4g", 0, 0.333, 0], ["Y", "2d", 0, 0.5, 0.5], ["U", "4h", 0, 0.1671, 0.5], ["S", "4i", 0.2375, 0, 0.6965], ["S", "8j", 0.2293, 0.3364, 0.6967]], "relaxed_in": "r²SCAN+rVV10", "before_relaxation": {"source": "a calculated one from the Alexandria database", "space_group": "C2/m", "cell": {"a": 7.067, "b": 12.242, "c": 8.081, "beta": 106.95}, "sites": [["Rb", "2a", 0, 0, 0], ["Rb", "4g", 0, 0.3341, 0], ["Y", "2d", 0, 0.5, 0.5], ["U", "4h", 0, 0.1667, 0.5], ["S", "4i", 0.2301, 0, 0.6933], ["S", "8j", 0.2316, 0.3329, 0.6935]]}}, "values": {"formation_energy_eV_per_atom": -1.893, "energy_above_hull_meV_per_atom": null, "cohesive_energy_eV_per_atom": 5.0, "band_gap_eV": 0.0, "states_at_fermi_level_per_eV_per_atom": 0.1, "unenhanced_sommerfeld_coefficient_mJ_per_K2_per_mol_of_atoms": 0.24, "density_g_per_cm3": 5.0, "volume_Å3_per_atom": 28.07, "magnetic_order": "ferromagnetic", "kind_of_order_is_decided_in_this_method": false, "net_moment_μB_per_formula_unit": 6.0, "formation_energy_with_spin_orbit_eV_per_atom": -1.876, "band_gap_with_spin_orbit_eV": 0.0, "states_at_fermi_level_with_spin_orbit_per_eV_per_atom": null, "dimensions_of_bonding": 3, "is_polar": false, "nearest_neighbours_Å": {"Y–S": 2.78, "U–S": 2.83, "Rb–S": 3.3}, "neighbours": {"Rb1": "6 S (4 at 3.30 and 2 at 3.35 Å) [RbS₆ octahedron, angles 76 to 104°]", "Rb2": "6 S (2 at 3.30, 2 at 3.31 and 2 at 3.35 Å) [RbS₆ octahedron, angles 76 to 103°]", "Y": "6 S at 2.78 Å [YS₆ octahedron, angles 86 to 94°]", "U": "6 S at 2.83 Å [US₆ octahedron, angles 84 to 95°]", "S1": "1 Y at 2.78 Å, 2 U at 2.83 Å and 3 Rb (2 at 3.31 and 1 at 3.35 Å)", "S2": "1 Y at 2.78 Å, 2 U at 2.83 Å and 3 Rb (2 at 3.30 and 1 at 3.35 Å)"}, "lowest_mixture_of_other_formulas": null, "energy_above_that_mixture_meV_per_atom": null}, "notes_on_the_results": {"notes": ["The values with spin–orbit coupling rest on a further run, with no atom moved and the spins started along c. All the others leave it out. With Pa to Cm we haven't tested the coupling's effect on the formation energy against measurement, and it can differ much between functionals and between programs. The states vary steeply with energy near the Fermi level, so their average can be far from the density at that level itself.", "The states at the Fermi level are averaged over about 0.1 eV. Its bands overlap so little that this average may be what gives it most of them, so they and the Sommerfeld coefficient are only rough.", "Through its 6 S, Y shares edges with 6 U. Through its 6 S, U shares edges with 3 Y and 3 U. That count leaves out Rb.", "The magnetic order is undecided, since the lowest states are too close to rank with confidence.", "Any gap is under 0.05 eV, as the valence and conduction bands touch or nearly do. r²SCAN puts the filled 5f levels of uranium too high and the empty ones too low, which can close a gap, and then makes its magnetic order unreliable.", "With spin–orbit coupling it has no gap, as the valence and conduction bands, of both spins together, overlap by at least 0.15 eV. Without it there is none, as they overlap by at least 0.02 eV. The two overlaps come from different k-points, so a change in them needn't all be the coupling's.", "Its bands, in r²SCAN+rVV10, touch or overlap only slightly, and that functional can close a real gap."]}, "run_times": {"relaxation_and_ground_state": ["The learned potential PET-OMat, first guess at the structure, which DFT may not use (12 atoms): 11 s on 4 vCPUs (Intel Xeon).", "r²SCAN+rVV10 single point (12 atoms, 30 k-points, spin-polarised): 43 s on 4 vCPUs (Intel Xeon).", "r²SCAN+rVV10 single point, 5 runs: from 7 s (12 atoms, 180 k-points, light settings) to 6.3 min (48 atoms, 72 k-points, spin-polarised) on 16 vCPUs, summing to 12 min.", "r²SCAN+rVV10 relaxation, 2 runs (spin-polarised): 6.3 min (12 atoms, 108 k-points, 6 steps) and 11 min (48 atoms, 18 k-points, 4 steps) on 16 vCPUs.", "r²SCAN+rVV10 single point, 13 runs (spin-polarised): from 38 s (24 atoms, 80 k-points, light settings) to 19 min (24 atoms, 144 k-points) on 16 vCPUs, summing to 62 min.", "r²SCAN+rVV10 single point with band energies, 5 runs (12 atoms, 288 k-points, spin-polarised): from 4.6 min (bands at 61 k-points) to 14 min (bands at 215 k-points) on 16 vCPUs, summing to 37 min.", "r²SCAN+rVV10 single point with density of states (12 atoms, 4×4×4 k-mesh, 8×8×8 k-mesh for the density of states, spin-polarised): 5.2 min on 16 vCPUs (Intel Xeon).", "r²SCAN+rVV10+SOC single point with density of states (12 atoms, 4×4×4 k-mesh, 8×8×8 k-mesh for the density of states): 10 min on 16 vCPUs (AMD EPYC).", "r²SCAN+rVV10+SOC single point with band energies (12 atoms, 4×4×4 k-mesh, bands at 15 k-points): 6.9 min on 16 vCPUs (AMD EPYC).", "Together these used 40 vCPU-hours."]}}